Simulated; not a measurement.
{"formula": "Al2Si2O5(OH)4", "space_group": "Cc", "property": "effective masses", "method": {"name": "r²SCAN+rVV10 without spin–orbit coupling or phonons, as the bare bands' conductivity masses, averaged over each edge's carriers at 300 K", "program": "The DFT code and BoltzTraP2 26.3.1", "known_error": "We have no test on bands as narrow as its holes', whose masses depend strongly on the functional, and whose real carriers often hop as small polarons, while in our tests the electrons' masses of 12 semiconductors were 8% off HSE06's."}, "notes": ["The layers lie in the ab plane.", "A carrier's mass is the harmonic mean over directions.", "The distance to the next band is the least at one k-point, among the states within 0.1 eV of the edge.", "Values are capped at 50 mₑ. A heavier mass is only rough, and the interpolation's noise can make it far too light.", "Coordinates of k are in the reciprocal axes of the conventional cell.", "The remaining notes are on the crystal's structure and ground state.", "The gap in r²SCAN+rVV10 is typically 20 to 30% too narrow, by our tests."], "structure": {"cell": {"a": 5.136, "b": 8.862, "c": 14.121, "beta": 89.97}, "sites": [["Al", "4a", 0, -0.013, 0], ["Al", "4a", 0.0061, 0.3492, 0.5008], ["H", "4a", 0.1057, 0.4139, 0.0908], ["H", "4a", 0.1744, 0.1349, 0.1335], ["H", "4a", 0.1709, 0.1802, 0.632], ["H", "4a", 0.4066, 0.2756, 0.4193], ["Si", "4a", 0.345, 0.0011, 0.8073], ["Si", "4a", 0.3574, 0.3299, 0.8071], ["O", "4a", 0.073, 0.3872, 0.7756], ["O", "4a", 0.0798, 0.0646, 0.2597], ["O", "4a", 0.1267, 0.1803, 0.5658], ["O", "4a", 0.1893, 0.4958, 0.5683], ["O", "4a", 0.1901, 0.1328, 0.0655], ["O", "4a", 0.3139, 0.3699, 0.4247], ["O", "4a", 0.3145, 0.0133, 0.9203], ["O", "4a", 0.3918, 0.1645, 0.7582], ["O", "4a", 0.3899, 0.321, 0.9203]], "relaxed_in": "r²SCAN+rVV10", "starting_structure": "a calculated one from the Materials Project"}, "values": {"electron_mass_mₑ": 0.49, "electron_masses_by_direction_mₑ": {"at 23° from a": 0.5, "across that direction": 0.48}, "electron_mass_within_layers_mₑ": 0.49, "electron_density_of_states_mass_mₑ": 0.48, "effective_density_of_conduction_states_at_300_K_per_cm3": 8.4e+18, "conduction_bottom_at": "Γ", "distance_to_the_next_conduction_band_eV": 0.65, "hole_mass_mₑ": 16, "hole_masses_by_direction_mₑ": {"along a": 8.4, "along b": 20, "along c": "over 50"}, "hole_mass_within_layers_mₑ": 12, "hole_density_of_states_mass_mₑ": 17, "effective_density_of_valence_states_at_300_K_per_cm3": 1.7e+21, "valence_top_at": "zone-boundary point k = (0, 1, 0)", "distance_to_the_next_valence_band_eV": 0.0}, "ground_state": {"method": "r²SCAN+rVV10", "program": "dft", "energy_above_hull_meV_per_atom": 9, "magnetic_order": "none"}, "notes_on_the_results": {"notes": ["Holes, whose edge lies at the zone-boundary point k = (0, 1, 0): 8.43 mₑ along a, 20.1 along b and 54 along c, with a harmonic mean of 16.1. Within the layers the mass runs from 8.43 mₑ along a to 20.1 along b, with a harmonic mean of 11.9. Their density-of-states mass, with all bands and valleys, is 16.7 mₑ. At the edge's own wavevector, the next band lies 0.04 eV lower. Among the states within 0.1 eV of the edge, that vertical distance falls to zero."]}, "run_times": {"this_property": ["r²SCAN+rVV10 single point with band energies, 6 runs (34 atoms, 32 k-points): from 10 s (bands at 15 k-points) to 67 s (bands at 320 k-points) on 16 vCPUs (AMD EPYC), summing to 3.1 min.", "BoltzTraP2, band interpolation and Boltzmann transport (34 atoms, 8 bands, 487 irreducible k-points): 30 s on 4 vCPUs (Intel Xeon).", "Together these used 51 vCPU-minutes."]}}